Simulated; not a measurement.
{"formula": "LiMgAsO4", "space_group": "Pnma", "property": "infrared spectrum", "method": {"name": "r²SCAN, from the harmonic vibrations at Γ and the Born charges", "program": "dft", "known_error": "In our tests of r²SCAN on 200 measured infrared and Raman lines of 41 crystals, half of the frequencies were within 1.6% and nine in ten within 7%, soft ones worst, but no intensity was compared with a measurement."}, "notes": ["By symmetry, the optical modes are 11Ag + 7B1g + 11B2g + 7B3g, seen in Raman spectra alone; 13B1u + 9B2u + 13B3u, seen in infrared spectra alone; and 10Au, seen in neither.", "Only a few kinds of bond are examined in naming a mode's motion, so it may also stretch others.", "The lines are at their harmonic, transverse frequencies. Stability away from Γ wasn't calculated. Intensities are areas, averaged over directions and for a mole of the formula as it's written. A relative one has the largest as 100, and is null where symmetry forbids the line. Brackets give the direction of the field that is absorbed. Only the main shares of the kinetic energy are given.", "The remaining notes are on the crystal's structure and ground state.", "The gap in r²SCAN is typically 20 to 30% too narrow, by our tests."], "caution": "Some of these results are doubtful; see the notes after them.", "structure": {"cell": {"a": 10.404, "b": 5.958, "c": 4.866}, "sites": [["Li", "4a", 0, 0, 0], ["Mg", "4c", 0.2257, 0.25, 0.4921], ["As", "4c", 0.4063, 0.25, 0.9325], ["O", "4c", 0.0555, 0.25, 0.7046], ["O", "4c", 0.4026, 0.25, 0.2766], ["O", "8d", 0.1701, 0.531, 0.2773]], "relaxed_in": "r²SCAN", "starting_structure": "a calculated one from the Materials Project"}, "values": {"infrared_active_lines": 35, "strongest_line_cm-1": 777, "its_intensity_km_per_mol": 483, "total_intensity_km_per_mol": 3514, "highest_polar_longitudinal_frequency_cm-1": 922, "lines": [{"frequency_cm-1": 83, "symmetry": "Au", "relative_intensity": null, "raman_active": false, "kinetic_energy": "As 42%, O 30%, Li 21%", "motion": "shifts AsO₄ groups"}, {"frequency_cm-1": 105, "symmetry": "Ag", "relative_intensity": null, "raman_active": true, "kinetic_energy": "O 42%, As 41%, Mg 18%", "motion": "shifts AsO₄ groups"}, {"frequency_cm-1": 117, "symmetry": "B3g", "relative_intensity": null, "raman_active": true, "kinetic_energy": "O 66%, As 18%, Mg 16%", "motion": "turns AsO₄ groups"}, {"frequency_cm-1": 128, "symmetry": "B3u (∥ a)", "relative_intensity": 0, "raman_active": false, "kinetic_energy": "As 58%, O 34%", "motion": "shifts AsO₄ groups"}, {"frequency_cm-1": 128, "symmetry": "B2u (∥ b)", "relative_intensity": 0, "raman_active": false, "kinetic_energy": "Li 85%"}, {"frequency_cm-1": 138, "symmetry": "B1g", "relative_intensity": null, "raman_active": true, "kinetic_energy": "As 50%, O 42%", "motion": "shifts AsO₄ groups"}, {"frequency_cm-1": 141, "symmetry": "B3g", "relative_intensity": null, "raman_active": true, "kinetic_energy": "O 58%, As 37%"}, {"frequency_cm-1": 148, "symmetry": "Au", "relative_intensity": null, "raman_active": false, "kinetic_energy": "Li 73%, As 21%"}, {"frequency_cm-1": 151, "symmetry": "B2g", "relative_intensity": null, "raman_active": true, "kinetic_energy": "As 59%, O 38%", "motion": "shifts AsO₄ groups"}, {"frequency_cm-1": 157, "symmetry": "B1g", "relative_intensity": null, "raman_active": true, "kinetic_energy": "O 85%", "motion": "turns AsO₄ groups"}, {"frequency_cm-1": 159, "symmetry": "Ag", "relative_intensity": null, "raman_active": true, "kinetic_energy": "As 61%, O 30%", "motion": "shifts AsO₄ groups"}, {"frequency_cm-1": 164, "symmetry": "B2g", "relative_intensity": null, "raman_active": true, "kinetic_energy": "As 56%, O 29%", "motion": "shifts AsO₄ groups"}, {"frequency_cm-1": 174, "symmetry": "B1u (∥ c)", "relative_intensity": 0, "raman_active": false, "kinetic_energy": "As 68%, O 27%", "motion": "shifts AsO₄ groups"}, {"frequency_cm-1": 200, "symmetry": "B3u (∥ a)", "relative_intensity": 26, "raman_active": false, "kinetic_energy": "Li 77%"}, {"frequency_cm-1": 207, "symmetry": "Au", "relative_intensity": null, "raman_active": false, "kinetic_energy": "O 94%", "motion": "turns AsO₄ groups"}, {"frequency_cm-1": 207, "symmetry": "B1u (∥ c)", "relative_intensity": 0, "raman_active": false, "kinetic_energy": "Li 55%, O 35%"}, {"frequency_cm-1": 213, "symmetry": "B2u (∥ b)", "relative_intensity": 3, "raman_active": false, "kinetic_energy": "O 86%", "motion": "turns AsO₄ groups"}, {"frequency_cm-1": 246, "symmetry": "Au", "relative_intensity": null, "raman_active": false, "kinetic_energy": "O 46%, Mg 31%, Li 22%"}, {"frequency_cm-1": 249, "symmetry": "Ag", "relative_intensity": null, "raman_active": true, "kinetic_energy": "O 49%, Mg 34%, As 17%"}, {"frequency_cm-1": 254, "symmetry": "B3u (∥ a)", "relative_intensity": 0, "raman_active": false, "kinetic_energy": "Mg 64%, O 22%"}, {"frequency_cm-1": 261, "symmetry": "B2u (∥ b)", "relative_intensity": 12, "raman_active": false, "kinetic_energy": "Li 34%, Mg 32%, O 22%"}, {"frequency_cm-1": 264, "symmetry": "B1g", "relative_intensity": null, "raman_active": true, "kinetic_energy": "O 64%, Mg 32%"}, {"frequency_cm-1": 266, "symmetry": "B2g", "relative_intensity": null, "raman_active": true, "kinetic_energy": "O 58%, Mg 37%"}, {"frequency_cm-1": 273, "symmetry": "B3g", "relative_intensity": null, "raman_active": true, "kinetic_energy": "O 53%, Mg 39%"}, {"frequency_cm-1": 273, "symmetry": "B1u (∥ c)", "relative_intensity": 0, "raman_active": false, "kinetic_energy": "O 39%, Li 35%, Mg 24%"}, {"frequency_cm-1": 275, "symmetry": "Au", "relative_intensity": null, "raman_active": false, "kinetic_energy": "Li 61%, O 34%"}, {"frequency_cm-1": 280, "symmetry": "B3g", "relative_intensity": null, "raman_active": true, "kinetic_energy": "O 74%, Mg 22%", "motion": "bends AsO₄ groups"}, {"frequency_cm-1": 283, "symmetry": "B1u (∥ c)", "relative_intensity": 1, "raman_active": false, "kinetic_energy": "Mg 51%, Li 30%"}, {"frequency_cm-1": 283, "symmetry": "B2u (∥ b)", "relative_intensity": 14, "raman_active": false, "kinetic_energy": "Li 52%, Mg 29%, O 19%"}, {"frequency_cm-1": 289, "symmetry": "Ag", "relative_intensity": null, "raman_active": true, "kinetic_energy": "O 67%, Mg 31%"}, {"frequency_cm-1": 309, "symmetry": "B1g", "relative_intensity": null, "raman_active": true, "kinetic_energy": "O 82%, Mg 16%", "motion": "bends AsO₄ groups"}, {"frequency_cm-1": 315, "symmetry": "B1u (∥ c)", "relative_intensity": 42, "raman_active": false, "kinetic_energy": "Mg 51%, O 23%, Li 20%"}, {"frequency_cm-1": 320, "symmetry": "B2g", "relative_intensity": null, "raman_active": true, "kinetic_energy": "O 60%, Mg 33%", "motion": "stretches Mg–O"}, {"frequency_cm-1": 324, "symmetry": "B3u (∥ a)", "relative_intensity": 3, "raman_active": false, "kinetic_energy": "O 57%, Mg 26%"}, {"frequency_cm-1": 327, "symmetry": "Ag", "relative_intensity": null, "raman_active": true, "kinetic_energy": "Mg 79%", "motion": "stretches Mg–O"}, {"frequency_cm-1": 332, "symmetry": "B2u (∥ b)", "relative_intensity": 61, "raman_active": false, "kinetic_energy": "O 64%, Li 33%"}, {"frequency_cm-1": 337, "symmetry": "Au", "relative_intensity": null, "raman_active": false, "kinetic_energy": "O 56%, Li 39%"}, {"frequency_cm-1": 342, "symmetry": "B2g", "relative_intensity": null, "raman_active": true, "kinetic_energy": "Mg 48%, O 38%", "motion": "stretches Mg–O"}, {"frequency_cm-1": 344, "symmetry": "B3u (∥ a)", "relative_intensity": 12, "raman_active": false, "kinetic_energy": "Li 55%, O 37%"}, {"frequency_cm-1": 349, "symmetry": "B2u (∥ b)", "relative_intensity": 16, "raman_active": false, "kinetic_energy": "O 68%"}, {"frequency_cm-1": 368, "symmetry": "Au", "relative_intensity": null, "raman_active": false, "kinetic_energy": "O 46%, Li 37%, Mg 16%", "motion": "stretches Mg–O"}, {"frequency_cm-1": 368, "symmetry": "B3u (∥ a)", "relative_intensity": 95, "raman_active": false, "kinetic_energy": "O 40%, Mg 37%, Li 21%", "motion": "stretches Mg–O"}, {"frequency_cm-1": 372, "symmetry": "B1u (∥ c)", "relative_intensity": 92, "raman_active": false, "kinetic_energy": "Li 43%, O 34%, Mg 24%"}, {"frequency_cm-1": 383, "symmetry": "B1g", "relative_intensity": null, "raman_active": true, "kinetic_energy": "O 73%, Mg 26%", "motion": "stretches Mg–O"}, {"frequency_cm-1": 389, "symmetry": "Au", "relative_intensity": null, "raman_active": false, "kinetic_energy": "O 79%", "motion": "bends AsO₄ groups"}, {"frequency_cm-1": 396, "symmetry": "B2g", "relative_intensity": null, "raman_active": true, "kinetic_energy": "O 78%, Mg 21%", "motion": "bends AsO₄ groups"}, {"frequency_cm-1": 400, "symmetry": "B2u (∥ b)", "relative_intensity": 4, "raman_active": false, "kinetic_energy": "Li 56%, O 35%"}, {"frequency_cm-1": 403, "symmetry": "Ag", "relative_intensity": null, "raman_active": true, "kinetic_energy": "O 77%, Mg 23%", "motion": "bends AsO₄ groups"}, {"frequency_cm-1": 406, "symmetry": "B3u (∥ a)", "relative_intensity": 6, "raman_active": false, "kinetic_energy": "O 54%, Mg 18%, As 15%", "motion": "bends AsO₄ groups"}, {"frequency_cm-1": 411, "symmetry": "B3g", "relative_intensity": null, "raman_active": true, "kinetic_energy": "O 79%, Mg 17%", "motion": "stretches Mg–O"}, {"frequency_cm-1": 426, "symmetry": "B1u (∥ c)", "relative_intensity": 0, "raman_active": false, "kinetic_energy": "O 70%, Li 21%", "motion": "bends AsO₄ groups"}, {"frequency_cm-1": 432, "symmetry": "B2u (∥ b)", "relative_intensity": 28, "raman_active": false, "kinetic_energy": "O 74%, Li 17%", "motion": "stretches Mg–O"}, {"frequency_cm-1": 434, "symmetry": "B3u (∥ a)", "relative_intensity": 0, "raman_active": false, "kinetic_energy": "Li 66%, O 21%"}, {"frequency_cm-1": 435, "symmetry": "Au", "relative_intensity": null, "raman_active": false, "kinetic_energy": "Li 40%, O 28%, Mg 25%"}, {"frequency_cm-1": 439, "symmetry": "B1u (∥ c)", "relative_intensity": 12, "raman_active": false, "kinetic_energy": "O 59%, Li 32%", "motion": "bends AsO₄ groups"}, {"frequency_cm-1": 442, "symmetry": "Ag", "relative_intensity": null, "raman_active": true, "kinetic_energy": "O 77%, As 18%", "motion": "bends AsO₄ groups"}, {"frequency_cm-1": 454, "symmetry": "B3g", "relative_intensity": null, "raman_active": true, "kinetic_energy": "O 88%", "motion": "bends AsO₄ groups"}, {"frequency_cm-1": 469, "symmetry": "B1g", "relative_intensity": null, "raman_active": true, "kinetic_energy": "O 74%, Mg 15%", "motion": "bends AsO₄ groups"}, {"frequency_cm-1": 469, "symmetry": "B1u (∥ c)", "relative_intensity": 14, "raman_active": false, "kinetic_energy": "O 75%", "motion": "bends AsO₄ groups"}, {"frequency_cm-1": 473, "symmetry": "B3u (∥ a)", "relative_intensity": 0, "raman_active": false, "kinetic_energy": "O 74%, Li 15%", "motion": "bends AsO₄ groups"}, {"frequency_cm-1": 503, "symmetry": "Ag", "relative_intensity": null, "raman_active": true, "kinetic_energy": "O 82%, As 17%", "motion": "bends AsO₄ groups"}, {"frequency_cm-1": 518, "symmetry": "B2g", "relative_intensity": null, "raman_active": true, "kinetic_energy": "O 58%, Mg 32%", "motion": "bends AsO₄ groups"}, {"frequency_cm-1": 526, "symmetry": "B1u (∥ c)", "relative_intensity": 14, "raman_active": false, "kinetic_energy": "Li 45%, O 36%"}, {"frequency_cm-1": 532, "symmetry": "B2g", "relative_intensity": null, "raman_active": true, "kinetic_energy": "O 80%", "motion": "bends AsO₄ groups"}, {"frequency_cm-1": 550, "symmetry": "B3u (∥ a)", "relative_intensity": 5, "raman_active": false, "kinetic_energy": "O 51%, Li 21%, As 16%", "motion": "bends AsO₄ groups"}, {"frequency_cm-1": 777, "symmetry": "B2u (∥ b)", "relative_intensity": 100, "raman_active": false, "kinetic_energy": "O 83%, As 17%", "motion": "stretches As–O antisymmetrically"}, {"frequency_cm-1": 778, "symmetry": "B3g", "relative_intensity": null, "raman_active": true, "kinetic_energy": "O 82%, As 18%", "motion": "stretches As–O antisymmetrically"}, {"frequency_cm-1": 804, "symmetry": "Au", "relative_intensity": null, "raman_active": false, "kinetic_energy": "O 80%, As 19%", "motion": "stretches As–O antisymmetrically"}, {"frequency_cm-1": 807, "symmetry": "B1g", "relative_intensity": null, "raman_active": true, "kinetic_energy": "O 80%, As 20%", "motion": "stretches As–O antisymmetrically"}, {"frequency_cm-1": 811, "symmetry": "Ag", "relative_intensity": null, "raman_active": true, "kinetic_energy": "O 81%, As 18%", "motion": "stretches As–O antisymmetrically"}, {"frequency_cm-1": 820, "symmetry": "B3u (∥ a)", "relative_intensity": 20, "raman_active": false, "kinetic_energy": "O 94%", "motion": "stretches As–O"}, {"frequency_cm-1": 821, "symmetry": "B2g", "relative_intensity": null, "raman_active": true, "kinetic_energy": "O 83%, As 16%", "motion": "stretches As–O antisymmetrically"}, {"frequency_cm-1": 824, "symmetry": "B1u (∥ c)", "relative_intensity": 8, "raman_active": false, "kinetic_energy": "O 98%", "motion": "stretches As–O symmetrically"}, {"frequency_cm-1": 826, "symmetry": "Ag", "relative_intensity": null, "raman_active": true, "kinetic_energy": "O 99%", "motion": "stretches As–O symmetrically"}, {"frequency_cm-1": 830, "symmetry": "B2g", "relative_intensity": null, "raman_active": true, "kinetic_energy": "O 94%", "motion": "stretches As–O"}, {"frequency_cm-1": 833, "symmetry": "B3u (∥ a)", "relative_intensity": 64, "raman_active": false, "kinetic_energy": "O 85%", "motion": "stretches As–O antisymmetrically"}, {"frequency_cm-1": 851, "symmetry": "B1u (∥ c)", "relative_intensity": 69, "raman_active": false, "kinetic_energy": "O 80%, As 19%", "motion": "stretches As–O antisymmetrically"}, {"frequency_cm-1": 853, "symmetry": "Ag", "relative_intensity": null, "raman_active": true, "kinetic_energy": "O 82%, As 18%", "motion": "stretches As–O antisymmetrically"}, {"frequency_cm-1": 865, "symmetry": "B2g", "relative_intensity": null, "raman_active": true, "kinetic_energy": "O 83%, As 17%", "motion": "stretches As–O antisymmetrically"}, {"frequency_cm-1": 868, "symmetry": "B3u (∥ a)", "relative_intensity": 2, "raman_active": false, "kinetic_energy": "O 80%, As 20%", "motion": "stretches As–O antisymmetrically"}, {"frequency_cm-1": 903, "symmetry": "B1u (∥ c)", "relative_intensity": 2, "raman_active": false, "kinetic_energy": "O 78%, As 20%", "motion": "stretches As–O antisymmetrically"}]}, "ground_state": {"method": "r²SCAN", "program": "dft", "energy_above_hull_meV_per_atom": 3, "magnetic_order": "none"}, "notes_on_the_results": {"notes": ["The second strongest line, at 368 cm⁻¹, is 95% as strong as the strongest, so a small error could make them change places.", "The Born charges, as means over directions and each element's atoms, are 1.10 for Li, 2.17 for Mg, 3.19 for As and −1.61 for O. A line's dipole needn't follow from the mean Born charges, since their principal values run from 0.76 to 1.34 for Li and from −2.23 to −1.25 for O."]}, "run_times": {"this_property": ["r²SCAN DFPT Γ-point phonons, permittivity and Born charges with their ground state (28 atoms, 36 k-points, further k-points of its own for the field's response): 58 s on 16 vCPUs (AMD EPYC)."]}}